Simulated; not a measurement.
{"formula": "Zr2BiTe", "space_group": "P2_1/c", "property": "plasma frequency and Fermi velocity", "method": {"name": "r²SCAN+rVV10", "program": "The DFT code and BoltzTraP2 26.3.1", "known_error": "In our tests on 28 metals, its plasma frequencies missed the measured ones by 13% in the median and were mostly too high, most of all in the magnets Fe and FeSn, at 1.7 and 2.6 times the measured."}, "notes": ["BoltzTraP2 interpolated the bands from 1066 irreducible k-points. The sums over the Fermi surface are at 300 K, without spin–orbit coupling. The plasma frequency is Drude's, unscreened. All electrons are taken to have one mean free path λ, which isn't calculated. Correlations that make electrons heavier are left out."], "structure": {"cell": {"a": 7.816, "b": 7.223, "c": 7.186, "beta": 90.06}, "sites": [["Zr", "4e", 0.1181, 0.1884, 0.4949], ["Zr", "4e", 0.3642, 0.6917, 0.0044], ["Bi", "4e", 0.3776, 0.08, 0.2048], ["Te", "4e", 0.1237, 0.5755, 0.2939]], "relaxed_in": "r²SCAN+rVV10", "starting_structure": "a calculated one from the Alexandria database"}, "values": {"plasma_frequency_eV": 2.14, "rms_fermi_velocity_1e5_m_per_s": 2.69, "resistivity_times_mean_free_path_1e-16_ohm_m2": 30.8, "lowest_plasma_frequency_eV": 1.63, "highest_plasma_frequency_eV": 2.64, "resistivity_times_mean_free_path_along_best_axis_1e-16_ohm_m2": 22.0, "resistivity_times_mean_free_path_along_worst_axis_1e-16_ohm_m2": 50.1}, "ground_state": {"method": "r²SCAN+rVV10", "program": "dft", "energy_above_hull_meV_per_atom": 60, "magnetic_order": "none"}, "notes_on_the_results": {"notes": ["The plasma frequency is 2.64 eV at 14° from [10−1], 2.03 at 18° from [101] and 1.63 along b, with a root mean square of 2.14. On their own k-mesh, these sums have 0.62 states per eV and atom at the Fermi level.", "The resistivity times λ is 22.0 × 10⁻¹⁶ Ω m² at 9° from [10−1], 31.5 at 14° from [101] and 50.1 along b, with a harmonic mean of 30.8."]}, "run_times": {"this_property": ["r²SCAN+rVV10 single point with band energies, 7 runs (16 atoms, 108 k-points): from 14 s (bands at 63 k-points) to 2.1 min (bands at 1,066 k-points) on 16 vCPUs, summing to 7.9 min.", "BoltzTraP2, band interpolation and Boltzmann transport, 4 runs (16 atoms): from 2 s (9 bands, 63 irreducible k-points) to 6 s (10 bands, 1,066 irreducible k-points) on 4 vCPUs (AMD EPYC), summing to 15 s.", "Together these used 2.1 vCPU-hours."]}}